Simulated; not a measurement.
{"formula": "Sr2Al6O11", "space_group": "Pnnm", "property": "band gap", "method": {"name": "HSE06, without phonons or spin–orbit coupling, but for the values that name the coupling", "program": "dft"}, "notes": ["Coordinates of k are in the reciprocal axes of the conventional cell."], "structure": {"cell": {"a": 4.883, "b": 21.936, "c": 8.404}, "sites": [["Sr", "4g", 0.0394, 0.1545, 0], ["Sr", "4g", 0.3815, 0.6386, 0], ["Al", "2a", 0, 0, 0], ["Al", "2c", 0, 0.5, 0], ["Al", "4e", 0, 0, 0.3331], ["Al", "8h", 0.0086, 0.4256, 0.321], ["Al", "8h", 0.119, 0.286, 0.2054], ["O", "4g", 0.062, 0.2965, 0], ["O", "4g", 0.3294, 0.4551, 0], ["O", "4g", 0.3269, 0.0558, 0], ["O", "8h", 0.0035, 0.6537, 0.3186], ["O", "8h", 0.0248, 0.7843, 0.2629], ["O", "8h", 0.1503, 0.9513, 0.163], ["O", "8h", 0.1772, 0.5481, 0.1583]], "relaxed_in": "r²SCAN", "starting_structure": "a measured one from the Crystallography Open Database"}, "values": {"band_gap_eV": 5.93, "gap_type": "direct", "valence_top_at": "Γ", "conduction_bottom_at": "Γ", "least_direct_gap_eV": 5.93, "band_gap_with_spin_orbit_eV": 5.93}, "ground_state": {"method": "r²SCAN", "program": "dft", "energy_above_hull_meV_per_atom": 0, "band_gap_eV": 4.93, "magnetic_order": "none"}, "notes_on_the_results": {"notes": ["The valence bands are as high at the zone-boundary point k = (0, 0, 0.5), to within 0.01 eV.", "Spin–orbit coupling doesn't change the gap in r²SCAN on this structure, and so is taken not to change HSE06's."], "on_the_method": {"known_error": "In our tests on crystals other than halides to which it gave 4 to 6 eV, HSE06 missed 14 measured band gaps by 0.4 eV on average, nearly always too narrow, and 28 edges of absorption by as much, either way."}}, "run_times": {"this_property": ["HSE06 single point (76 atoms, 8 k-points): 2.1 min on 32 vCPUs (Intel Xeon).", "r²SCAN+SOC single point with band energies (76 atoms, 12 k-points, with a search for the band edges over many further k-points): 87 min on 16 vCPUs (AMD EPYC).", "Together these used 24 vCPU-hours.", "Of these, the runs added for a study of the band edges with spin–orbit coupling (methods run: r²SCAN+SOC) used 23 vCPU-hours.", "A calculation may also rest on runs that weren't added for it."]}}